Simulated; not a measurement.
{"formula": "Mg14NiMnO16", "space_group": "P4/mmm", "property": "refractive index and optical absorption", "method": {"name": "r²SCAN+U by independent particles, moved to HSE06's gap, without excitons, local fields, phonons or spin–orbit coupling", "program": "dft", "known_error": "We have no test on magnets, and in our tests on 54 other crystals with direct gaps over 1.2 eV, it missed the refractive index measured below the gap by 3% on average."}, "notes": ["In a magnet one shift for all transitions is crude, and those within an ion's own shell, which colour many such crystals, are missing.", "But for a few atoms, the crystal's cell is nearly 16 copies of a smaller one. The smaller cell's bands and phonon branches are folded into this one's zone, so a gap may be direct, or a state or mode lie at Γ, only by that folding.", "The onsets share the error of HSE06's gap. In our tests on 44 magnetic insulators of 3d metals, HSE06 missed the measured gap, mostly an edge of absorption, by 0.7 eV on average, and was usually too wide.", "The remaining notes are on the crystal's structure and ground state.", "In our tests on oxides, the gap in r²SCAN with a U missed measured ones by 0.5 eV on average, and was about as often too wide as too narrow.", "r²SCAN+U can choose the wrong magnetic order, or give one to a crystal that really has none."], "caution": "Some of these results are doubtful; see the notes after them.", "values": {"refractive_index_at_long_wavelengths": 1.73, "electronic_permittivity": 2.99, "refractive_index_at_589_nm": 1.75, "refractive_index_at_589_nm_by_polarisation": {"across c": 1.74, "along c": 1.76}, "birefringence_at_long_wavelengths": 0.013, "birefringence_at_589_nm": 0.015, "abbe_number": 56, "onset_of_direct_absorption_at_1_per_μm_eV": 4.27, "onset_above_band_gap_eV": 0.33, "onset_of_direct_absorption_at_10_per_μm_eV": 5.7, "direct_absorption_at_589_nm_per_μm": 0, "efficiency_of_an_ideal_solar_cell_0.5_μm_thick_by_direct_absorption_percent": 0.0}, "structure": {"cell": {"a": 8.443, "c": 4.223}, "sites": [["Mg", "2e", 0, 0.5, 0.5], ["Mg", "4k", 0.2483, 0.2483, 0.5], ["Mg", "4l", 0.2487, 0, 0], ["Mg", "4n", 0.2476, 0.5, 0], ["Ni", "1b", 0, 0, 0.5], ["Mn", "1d", 0.5, 0.5, 0.5], ["O", "1a", 0, 0, 0], ["O", "1c", 0.5, 0.5, 0], ["O", "2f", 0, 0.5, 0], ["O", "4j", 0.2499, 0.2499, 0], ["O", "4m", 0.2499, 0, 0.5], ["O", "4o", 0.2423, 0.5, 0.5]], "relaxed_in": "r²SCAN+U (U = 2.4 eV on Ni and 1.7 eV on Mn)", "starting_structure": "a calculated one from the Materials Project"}, "ground_state": {"method": "r²SCAN+U", "program": "dft", "energy_above_hull_meV_per_atom": 9, "magnetic_order": "antiferromagnetic"}, "notes_on_the_results": {"notes": ["Every transition is moved up by 1.26 eV, which makes the least direct gap 3.97 eV, as in HSE06. The band gap in HSE06 is 3.94 eV, and without phonons nothing is absorbed between the two.", "The transition across r²SCAN+U's least direct gap is weak: its Kane energy 2|p|²/m is 0.02 eV, as a mean over polarisations (0.03 across c and 0.00 along c). No transition at that point up to 3.0 eV higher has a mean Kane energy of 1 eV.", "Some polarisation reaches 1 per μm at 4.26 eV, but from 4.37 to 5.60 eV none does, and only at 5.75 eV do they all. By axis, it is first reached at 4.26 eV across c and 5.60 eV along c. In between, the strongest absorption falls back to 0.00 per μm, at 4.50 eV.", "Up to 11 eV, the mean ε₂, smoothed, has peaks of 0.15 at 4.3 eV and 0.69 at 5.8 eV.", "A weaker band lies below the main absorption, and the onset at 1 per μm may be either's.", "The remaining notes are on the crystal's structure and ground state.", "The lowest calculated mixture of competing phases rests on the fitted energy of Ni, with which that metal's compounds are usually off by 0.1 eV for each of its atoms, and seldom by over 0.3. Alloys and other metal-rich compounds of Ni are left out in r²SCAN+U, and one of them might lower the mixture."]}, "run_times": {"this_property": ["HSE06 single point with band energies (64 atoms, 8 k-points, bands at 5 k-points, spin-polarised): 99 s on 32 vCPUs (AMD EPYC).", "r²SCAN+U single point with independent-particle optics, 2 runs (64 atoms, 5×5×5 k-mesh, spin-polarised): 81 s (1 k-point for the optics, 108 empty bands) and 48 min (170 empty bands) on 16 vCPUs (AMD EPYC).", "Together these used 14 vCPU-hours."]}}